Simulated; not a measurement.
{"formula": "BaSrSiS4", "space_group": "P2_1/m", "property": "infrared spectrum", "method": {"name": "r²SCAN+rVV10, from the harmonic vibrations at Γ and the Born charges, with the response to a field in r²SCAN", "program": "dft", "known_error": "In our tests of r²SCAN on 200 measured infrared and Raman lines of 41 crystals, half of the frequencies were within 1.6% and nine in ten within 7%, soft ones worst, but no intensity was compared with a measurement."}, "notes": ["By symmetry, the optical modes are 13Ag + 8Bg, seen in Raman spectra alone; and 7Au + 11Bu, seen in infrared spectra alone.", "Only a few kinds of bond are examined in naming a mode's motion, so it may also stretch others.", "The lines are at their harmonic, transverse frequencies. Stability away from Γ wasn't calculated. Intensities are areas, averaged over directions and for a mole of the formula as it's written. A relative one has the largest as 100, and is null where symmetry forbids the line. Brackets give the direction of the field that is absorbed. Only the main shares of the kinetic energy are given.", "The remaining notes are on the crystal's structure and ground state.", "The gap in r²SCAN+rVV10 is typically 20 to 30% too narrow, by our tests."], "caution": "Some of these results are doubtful; see the notes after them.", "values": {"infrared_active_lines": 18, "strongest_line_cm-1": 528, "its_intensity_km_per_mol": 560, "total_intensity_km_per_mol": 2486, "highest_polar_longitudinal_frequency_cm-1": 575, "lines": [{"frequency_cm-1": 25, "symmetry": "Au (∥ b)", "relative_intensity": 21, "raman_active": false, "kinetic_energy": "S 64%, Sr 33%"}, {"frequency_cm-1": 57, "symmetry": "Bg", "relative_intensity": null, "raman_active": true, "kinetic_energy": "Sr 48%, Ba 33%, S 18%"}, {"frequency_cm-1": 60, "symmetry": "Ag", "relative_intensity": null, "raman_active": true, "kinetic_energy": "Ba 75%"}, {"frequency_cm-1": 71, "symmetry": "Au (∥ b)", "relative_intensity": 4, "raman_active": false, "kinetic_energy": "Ba 57%, Sr 30%"}, {"frequency_cm-1": 78, "symmetry": "Bu (⊥ b)", "relative_intensity": 5, "raman_active": false, "kinetic_energy": "Ba 59%, Sr 28%"}, {"frequency_cm-1": 84, "symmetry": "Bg", "relative_intensity": null, "raman_active": true, "kinetic_energy": "Ba 60%, Sr 29%"}, {"frequency_cm-1": 85, "symmetry": "Ag", "relative_intensity": null, "raman_active": true, "kinetic_energy": "Ba 74%"}, {"frequency_cm-1": 95, "symmetry": "Ag", "relative_intensity": null, "raman_active": true, "kinetic_energy": "Sr 56%, S 20%, Ba 16%"}, {"frequency_cm-1": 106, "symmetry": "Ag", "relative_intensity": null, "raman_active": true, "kinetic_energy": "Sr 53%, S 26%, Ba 20%"}, {"frequency_cm-1": 108, "symmetry": "Bg", "relative_intensity": null, "raman_active": true, "kinetic_energy": "S 77%, Si 18%", "motion": "shifts SiS₄ groups"}, {"frequency_cm-1": 119, "symmetry": "Au (∥ b)", "relative_intensity": 4, "raman_active": false, "kinetic_energy": "S 92%", "motion": "turns SiS₄ groups"}, {"frequency_cm-1": 123, "symmetry": "Bu (⊥ b)", "relative_intensity": 14, "raman_active": false, "kinetic_energy": "Ba 54%, S 26%, Sr 18%"}, {"frequency_cm-1": 124, "symmetry": "Bg", "relative_intensity": null, "raman_active": true, "kinetic_energy": "S 83%, Sr 16%", "motion": "turns SiS₄ groups"}, {"frequency_cm-1": 144, "symmetry": "Bu (⊥ b)", "relative_intensity": 37, "raman_active": false, "kinetic_energy": "S 52%, Sr 38%"}, {"frequency_cm-1": 146, "symmetry": "Ag", "relative_intensity": null, "raman_active": true, "kinetic_energy": "S 62%, Si 18%", "motion": "shifts SiS₄ groups"}, {"frequency_cm-1": 156, "symmetry": "Bu (⊥ b)", "relative_intensity": 41, "raman_active": false, "kinetic_energy": "S 62%, Sr 22%"}, {"frequency_cm-1": 156, "symmetry": "Bg", "relative_intensity": null, "raman_active": true, "kinetic_energy": "S 94%", "motion": "turns SiS₄ groups"}, {"frequency_cm-1": 158, "symmetry": "Ag", "relative_intensity": null, "raman_active": true, "kinetic_energy": "S 58%, Sr 29%", "motion": "shifts SiS₄ groups"}, {"frequency_cm-1": 160, "symmetry": "Au (∥ b)", "relative_intensity": 16, "raman_active": false, "kinetic_energy": "S 79%", "motion": "turns SiS₄ groups"}, {"frequency_cm-1": 164, "symmetry": "Bu (⊥ b)", "relative_intensity": 8, "raman_active": false, "kinetic_energy": "S 47%, Sr 41%"}, {"frequency_cm-1": 164, "symmetry": "Ag", "relative_intensity": null, "raman_active": true, "kinetic_energy": "S 76%, Sr 20%"}, {"frequency_cm-1": 193, "symmetry": "Au (∥ b)", "relative_intensity": 0, "raman_active": false, "kinetic_energy": "S 99%", "motion": "bends SiS₄ groups"}, {"frequency_cm-1": 208, "symmetry": "Bg", "relative_intensity": null, "raman_active": true, "kinetic_energy": "S 96%", "motion": "bends SiS₄ groups"}, {"frequency_cm-1": 215, "symmetry": "Ag", "relative_intensity": null, "raman_active": true, "kinetic_energy": "S 89%", "motion": "bends SiS₄ groups"}, {"frequency_cm-1": 221, "symmetry": "Bu (⊥ b)", "relative_intensity": 2, "raman_active": false, "kinetic_energy": "S 95%", "motion": "bends SiS₄ groups"}, {"frequency_cm-1": 228, "symmetry": "Au (∥ b)", "relative_intensity": 15, "raman_active": false, "kinetic_energy": "S 84%, Si 16%", "motion": "bends SiS₄ groups"}, {"frequency_cm-1": 231, "symmetry": "Bg", "relative_intensity": null, "raman_active": true, "kinetic_energy": "S 87%", "motion": "bends SiS₄ groups"}, {"frequency_cm-1": 268, "symmetry": "Bu (⊥ b)", "relative_intensity": 7, "raman_active": false, "kinetic_energy": "S 85%", "motion": "bends SiS₄ groups"}, {"frequency_cm-1": 275, "symmetry": "Ag", "relative_intensity": null, "raman_active": true, "kinetic_energy": "S 89%", "motion": "bends SiS₄ groups"}, {"frequency_cm-1": 283, "symmetry": "Ag", "relative_intensity": null, "raman_active": true, "kinetic_energy": "S 88%", "motion": "bends SiS₄ groups"}, {"frequency_cm-1": 289, "symmetry": "Bu (⊥ b)", "relative_intensity": 13, "raman_active": false, "kinetic_energy": "S 86%", "motion": "bends SiS₄ groups"}, {"frequency_cm-1": 408, "symmetry": "Bu (⊥ b)", "relative_intensity": 7, "raman_active": false, "kinetic_energy": "S 99%", "motion": "stretches Si–S symmetrically"}, {"frequency_cm-1": 408, "symmetry": "Ag", "relative_intensity": null, "raman_active": true, "kinetic_energy": "S 99%", "motion": "stretches Si–S symmetrically"}, {"frequency_cm-1": 523, "symmetry": "Au (∥ b)", "relative_intensity": 73, "raman_active": false, "kinetic_energy": "Si 63%, S 37%", "motion": "stretches Si–S antisymmetrically"}, {"frequency_cm-1": 523, "symmetry": "Ag", "relative_intensity": null, "raman_active": true, "kinetic_energy": "Si 65%, S 35%", "motion": "stretches Si–S antisymmetrically"}, {"frequency_cm-1": 525, "symmetry": "Bg", "relative_intensity": null, "raman_active": true, "kinetic_energy": "Si 63%, S 37%", "motion": "stretches Si–S antisymmetrically"}, {"frequency_cm-1": 528, "symmetry": "Bu (⊥ b)", "relative_intensity": 100, "raman_active": false, "kinetic_energy": "Si 67%, S 33%", "motion": "stretches Si–S antisymmetrically"}, {"frequency_cm-1": 536, "symmetry": "Ag", "relative_intensity": null, "raman_active": true, "kinetic_energy": "Si 65%, S 35%", "motion": "stretches Si–S antisymmetrically"}, {"frequency_cm-1": 546, "symmetry": "Bu (⊥ b)", "relative_intensity": 79, "raman_active": false, "kinetic_energy": "Si 63%, S 37%", "motion": "stretches Si–S antisymmetrically"}]}, "structure": {"cell": {"a": 6.552, "b": 6.684, "c": 8.597, "beta": 108.87}, "sites": [["Ba", "2e", 0.2116, 0.25, 0.4226], ["Sr", "2e", 0.283, 0.25, 0.9544], ["Si", "2e", 0.7088, 0.25, 0.7994], ["S", "2e", 0.8799, 0.25, 0.0546], ["S", "2e", 0.908, 0.25, 0.6467], ["S", "4f", 0.5006, 0.4998, 0.2562]], "relaxed_in": "r²SCAN+rVV10", "starting_structure": "a calculated one from the Alexandria database"}, "ground_state": {"method": "r²SCAN+rVV10", "program": "dft", "energy_above_hull_meV_per_atom": 0, "magnetic_order": "none"}, "notes_on_the_results": {"notes": ["The Born charges, as means over directions and each element's atoms, are 2.83 for Ba, 2.39 for Sr, 2.53 for Si and −1.94 for S. A line's dipole needn't follow from the mean Born charges, since their principal values run from −2.96 to −1.51 for S.", "The polar mode at 25 cm⁻¹ is so soft that a small error in the forces would move it far."]}, "run_times": {"this_property": ["r²SCAN+rVV10 finite-difference Γ-point phonons with their ground state (14 atoms, 24 k-points): 66 s on 16 vCPUs (AMD EPYC).", "r²SCAN DFPT permittivity and Born charges with their ground state (14 atoms, 24 k-points, 72-point k-mesh for the density and further k-points of its own for the field's response): 44 s on 16 vCPUs (AMD EPYC).", "Together these used 29 vCPU-minutes."]}}